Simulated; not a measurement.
{"formula": "NaLiLu2F8", "space_group": "Cmcm", "property": "refractive index and optical absorption", "method": {"name": "r²SCAN by independent particles, moved to HSE06's gap, without excitons, local fields, phonons or spin–orbit coupling", "program": "dft", "known_error": "In our tests on 54 crystals with direct gaps over 1.2 eV, it missed the refractive index measured below the gap by 3% on average, while Abbe numbers were about a quarter too high, and absorption near the edge was often only half the measured."}, "notes": ["r²SCAN puts lutetium's filled 4f level too high, so it may form the valence top here or mix into it, where a real crystal's doesn't.", "The onsets rest on HSE06's gap, which is too narrow in such halides, and leave out excitons, which lower a real edge and so take back part of that error. In our tests on five, that gap lay from 1.5 eV under the measured edge of absorption to 0.3 above it.", "The remaining notes are on the crystal's structure and ground state.", "r²SCAN puts Lu's filled 4f levels above fluorine's 2p band, so a fluoride's gap can be too narrow in r²SCAN. In our tests two Lu fluorides' gaps lay 1.2 to 1.3 eV under those with Y in place of Lu, against 0.2 to 0.3 in HSE06.", "The gap of a halide in r²SCAN is typically 25 to 35% too narrow, by our tests."], "caution": "Some of these results are doubtful; see the notes after them.", "values": {"refractive_index_at_long_wavelengths": 1.48, "electronic_permittivity": 2.19, "refractive_index_at_589_nm": 1.49, "birefringence_at_long_wavelengths": 0.0, "birefringence_at_589_nm": 0.0, "abbe_number": 110, "onset_of_direct_absorption_at_1_per_μm_eV": 9.82, "onset_above_band_gap_eV": 0.28, "onset_of_direct_absorption_at_10_per_μm_eV": 10.8, "direct_absorption_at_589_nm_per_μm": 0, "efficiency_of_an_ideal_solar_cell_0.5_μm_thick_by_direct_absorption_percent": 0.0}, "structure": {"cell": {"a": 10.294, "b": 8.167, "c": 6.913}, "sites": [["Na", "4c", 0, 0.3418, 0.25], ["Li", "4a", 0, 0, 0], ["Lu", "8g", 0.1869, 0.7372, 0.25], ["F", "4c", 0, 0.6103, 0.25], ["F", "4c", 0, 0.9135, 0.25], ["F", "8g", 0.2193, 0.4737, 0.25], ["F", "16h", 0.1378, 0.2012, 0.0508]], "relaxed_in": "r²SCAN", "starting_structure": "a calculated one from the Alexandria database"}, "ground_state": {"method": "r²SCAN", "program": "dft", "energy_above_hull_meV_per_atom": 9, "magnetic_order": "none"}, "notes_on_the_results": {"notes": ["Every transition is moved up by 2.08 eV, which makes the least direct gap 9.54 eV, as in HSE06. That is also its band gap.", "The transition across r²SCAN's least direct gap, at Γ, is forbidden or nearly so: its Kane energy 2|p|²/m is under 0.01 eV. The first transition at that point whose mean Kane energy is 1 eV or more lies 0.73 eV higher.", "Some polarisation reaches 1 per μm at 9.73 eV, and at 9.96 eV all of them do, a spread of 0.23 eV. By axis, it is first reached at 9.96 eV along a, 9.79 eV along b and 9.73 eV along c.", "Up to 17 eV, the mean ε₂, smoothed by 0.1 eV, has peaks of 2.6 at 12.4 eV, 3.4 at 13.4 eV and 3.1 at 14.8 eV.", "Spin–orbit coupling, which is left out, narrows the least direct gap by 0.06 eV, and may move the onsets by as much."]}, "run_times": {"this_property": ["HSE06 single point with band energies (24 atoms, 3×3×3 k-mesh, bands at 5 k-points): 34 s on 16 vCPUs (Intel Xeon).", "r²SCAN single point with independent-particle optics (24 atoms, 60 k-points, 30-point k-mesh for the optics, 213 bands, k·p interpolation between the k-points): 4.0 min on 4 vCPUs (Intel Xeon).", "r²SCAN single point with independent-particle optics (24 atoms, 60 k-points, 1 k-point for the optics, 70 empty bands): 59 s on 4 vCPUs (Intel Xeon).", "Together these used 29 vCPU-minutes."]}}